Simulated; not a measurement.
{"formula": "NbRh3", "space_group": "Pm-3m", "property": "lattice thermal conductivity", "of": {"temperature_K": 300}, "method": {"name": "the phonons' Boltzmann equation with three-phonon, four-phonon and isotope scattering but none by electrons, and wave-like tunnelling between branches, on forces from r²SCAN", "program": "The DFT code, phono3py 4.13 and FourPhonon 1.3, with our own scripts for the force constants", "known_error": "In our test on six metals, against the lattice's part in published calculations that have the electrons' scattering, three came within 15% and three were about 2 to 4 times too high, and four carbides and nitrides that we checked for their high values were 4 to 9 times too high."}, "notes": ["The conductivity is a mean over directions, for the perfect lattice as it is at 0 K, whether or not that survives to this temperature.", "The force constants were fitted to the forces in 72 randomly displaced supercells, without the long-range forces of Born charges, which need a gap.", "In r²SCAN the crystal has no gap, or one of under 0.1 eV. Heat that electrons carry, which is most of a good metal's, is left out, and so is their scattering of phonons. In our test, InAs, InSb and black phosphorus, whose calculated gaps are under 0.1 eV, came within 13% of their measured conductivities. Cu, TiC and θ-TaN came within 15% of the lattice's part in published calculations that have that scattering, but W was 4 times as high. Al was about 2 to 3.5 times as high as published even without it.", "The strongest bonds set the cubic forces' share, which says little of a loosely held atom.", "The carriers' medians are weighted by the heat that each mode carries, and that of the free path needn't be the product of the other two. These medians follow whichever modes still carry the heat, so more scattering can raise them.", "Branches are counted from the lowest at each wavevector.", "The phonons' mesh has 3,375 wavevectors, and a listed mode's share of the heat is that of all its equivalent wavevectors together. The modes nearest Γ also stand for the longer waves that the mesh misses, so their shares, and those of the lowest frequencies, depend on the mesh. The four-phonon rates are sampled at random, so the lifetime and share of a mode that is scattered mostly that way can be far off.", "The grains' walls are taken to scatter every phonon.", "The heat capacity and the diffusivity too are the vibrations' alone.", "The supercells' electrons are smeared by 0.2 eV, which weakens any anomaly that comes from the Fermi surface.", "Wavevectors q are in the reciprocal axes of the conventional cell.", "The remaining notes are on the crystal's structure and ground state.", "A real form can lie above another if it is made at high pressure or temperature. DFT can also misrank two forms, as r²SCAN puts rutile above anatase, and hcp Co above bcc."], "caution": "Some of these results are doubtful; see the notes after them.", "structure": {"cell": {"a": 3.866}, "sites": [["Nb", "1a", 0, 0, 0], ["Rh", "3c", 0, 0.5, 0.5]], "relaxed_in": "r²SCAN", "starting_structure": "a measured one from the Crystallography Open Database"}, "values": {"conductivity_W_per_m_K": 35, "isotopically_pure_conductivity_W_per_m_K": 35, "conductivity_in_100_nm_grains_W_per_m_K": 23, "lattice_thermal_diffusivity_mm2_per_s": 13, "isochoric_heat_capacity_MJ_per_m3_K": 2.71, "heat_carriers": {"median_free_path_nm": 39, "median_speed_km_per_s": 2.1, "median_lifetime_ps": 20, "percent_of_heat_capacity_that_carries_half_the_heat": 12}, "frequency_below_which_heat_is_carried_cm-1": {"50%": 141, "90%": 183}, "percent_of_heat_by_frequency_cm-1": {"0 to 40": 5, "40 to 60": 2, "60 to 80": 4, "80 to 100": 6, "100 to 120": 12, "120 to 140": 20, "140 to 160": 24, "160 to 180": 15, "180 to 200": 8, "over 200": 3}, "percent_of_heat_by_branch": {"1": 15, "2": 16, "3": 25, "4": 7, "5": 7, "6": 9, "7 to 12": 21}, "modes_that_carry_the_most_heat": [{"branch": 3, "at": "q = (1/15, 0, 0)", "equivalent_wavevectors": 6, "frequency_cm-1": 34, "speed_km_per_s": 5.9, "lifetime_ps": 90, "percent_of_heat": 2.2}, {"branch": 3, "at": "q = (1/5, 2/15, 1/15)", "equivalent_wavevectors": 48, "frequency_cm-1": 128, "speed_km_per_s": 5.0, "lifetime_ps": 24, "percent_of_heat": 2.0}, {"branch": 3, "at": "q = (4/15, 2/15, 1/15)", "equivalent_wavevectors": 48, "frequency_cm-1": 148, "speed_km_per_s": 4.0, "lifetime_ps": 27, "percent_of_heat": 1.5}, {"branch": 3, "at": "q = (1/5, 2/15, 2/15)", "equivalent_wavevectors": 24, "frequency_cm-1": 142, "speed_km_per_s": 4.8, "lifetime_ps": 34, "percent_of_heat": 1.3}, {"branch": 3, "at": "q = (2/15, 2/15, 1/15)", "equivalent_wavevectors": 24, "frequency_cm-1": 108, "speed_km_per_s": 5.6, "lifetime_ps": 19, "percent_of_heat": 1.1}, {"branch": 1, "at": "q = (1/15, 1/15, 0)", "equivalent_wavevectors": 12, "frequency_cm-1": 26, "speed_km_per_s": 3.1, "lifetime_ps": 93, "percent_of_heat": 1.0}, {"branch": 3, "at": "q = (1/5, 1/15, 1/15)", "equivalent_wavevectors": 24, "frequency_cm-1": 114, "speed_km_per_s": 5.3, "lifetime_ps": 21, "percent_of_heat": 1.0}, {"branch": 3, "at": "q = (4/15, 1/15, 0)", "equivalent_wavevectors": 24, "frequency_cm-1": 132, "speed_km_per_s": 4.5, "lifetime_ps": 28, "percent_of_heat": 1.0}], "heat_capacity_weighted_anharmonic_linewidth_percent_of_frequency": 0.28, "cubic_forces_at_classical_thermal_displacements_percent_of_harmonic": 14, "four_phonon_percent_of_heat_carrying_phonons_scattering": 28, "tunnelling_percent_of_conductivity": 0}, "ground_state": {"method": "r²SCAN", "program": "dft", "energy_above_hull_meV_per_atom": 7, "magnetic_order": "none"}, "notes_on_the_results": {"notes": ["Its phonons live so long that scattering by electrons, which is left out, may well dominate. So the conductivity may be several times too high, and fall too fast with temperature.", "The conductivity would be 69% higher without four-phonon scattering, and 9% lower in the relaxation-time approximation. The rise without four-phonon scattering is more than those collisions' share suggests, partly since it rests on modes with little other scattering, which are sampled coarsely.", "Our own correction for the longest sound waves, which phono3py's mesh samples poorly, gives 2% of the conductivity.", "A separate calculation of its harmonic spectrum, by frozen waves, found no imaginary mode at its own wavevectors.", "The remaining notes are on the crystal's structure and ground state.", "The crystal lies 7 meV per atom above another structure of this formula, one from the Materials Project in space group P6_3/mmc."]}, "run_times": {"this_property": ["Drawing of randomly displaced supercells: 1 s on 4 vCPUs (Intel Xeon).", "r²SCAN single point, 70 runs: from 10 s (20 atoms, 60 k-points) to 1.7 min (32 atoms, 80 k-points) on 16 vCPUs, summing to 43 min.", "r²SCAN single point, 6 runs (16 atoms): from 19 s (4×4×4 k-mesh) to 27 s (75 k-points) on 4 vCPUs (AMD EPYC), summing to 2.4 min.", "phono3py and FourPhonon, phonon Boltzmann transport with three-phonon scattering and randomly sampled four-phonon processes, after a fit of force constants to given forces (4 atoms, 3,375 three-phonon q-points): 92 s on 16 vCPUs (AMD EPYC).", "Together these used 12 vCPU-hours."]}}